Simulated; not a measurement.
{"formula": "Y2Mg3Ru2", "space_group": "C2/m", "property": "Bader charges", "method": {"name": "r²SCAN, with Bader's analysis of the density", "program": "our DFT code", "known_error": "In our tests on over 100 crystals, our DFT code's and VASP's mean charges of an element differed by 0.01 e in the median, and by about 0.3 e at most, in perchlorates, where our DFT code's match a calculation with all the electrons."}, "notes": ["A Bader charge is not an oxidation state: in a salt it's usually smaller, and in an alloy it also counts how the atoms share the space.", "Our own script averages the atoms' charges, and gives any maximum of the density on a bond between two like atoms of a non-metal or metalloid to those atoms.", "Electrons between the atoms, as in an electride, count as an atom's unless the density has a maximum there."], "structure": {"cell": {"a": 10.114, "b": 4.39, "c": 6.971, "beta": 99.37}, "sites": [["Y", "4i", 0.3702, 0, 0.6314], ["Mg", "2a", 0, 0, 0], ["Mg", "4i", 0.3176, 0, 0.1402], ["Ru", "4i", 0.0795, 0, 0.6472]], "relaxed_in": "r²SCAN", "starting_structure": "a calculated one from the Open Quantum Materials Database"}, "values": {"mean_charges_e": {"Y": 1.51, "Mg": 1.13, "Ru": -3.21}, "mean_basin_volumes_Å3": {"Y": 17.5, "Mg": 11.0, "Ru": 42.4}}, "ground_state": {"method": "r²SCAN", "program": "our DFT code", "energy_above_hull_meV_per_atom": 19, "magnetic_order": "none"}, "run_times": {"this_property": ["Our DFT code, r²SCAN single point with Bader charges (7 atoms, 576 k-points): 34 s on 4 vCPUs (AMD EPYC)."]}}